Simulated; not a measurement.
{"formula": "Sr2PuO4", "space_group": "Pbam", "property": "band gap", "method": {"name": "HSE06, without phonons or spin–orbit coupling", "program": "dft", "known_error": "We have no test on such magnets, and in our tests on four magnetic dioxides of actinides HSE06 missed the measured gap by 0.3 eV on average."}, "notes": ["Whether the gap is direct is judged in the zone of the magnetic cell, which is twice as large as the crystal's primitive cell and folds its bands.", "Spin–orbit coupling, which is left out, splits a partly filled f shell, and may change this gap markedly.", "The remaining notes are on the crystal's structure and ground state.", "A partly filled 5f shell has several states in r²SCAN, and a calculation can end in one that is up to 0.1 eV per atom above the lowest, with another gap and another ranking of the magnetic orders.", "r²SCAN puts the filled 5f levels of plutonium too high and the empty ones too low, so the real gap may be much wider than r²SCAN's, as it was by 1.5 to 2 eV in our tests of three dioxides.", "r²SCAN can choose the wrong magnetic order, or give one to a crystal that really has none."], "caution": "The crystal's structure or ground state is in some doubt; see the notes after the results.", "values": {"band_gap_eV": 3.49, "gap_type": "indirect, but nearly direct", "least_direct_gap_eV": 3.51, "band_gap_with_spin_orbit_eV": null}, "structure": {"cell": {"a": 6.113, "b": 10.306, "c": 3.589}, "sites": [["Sr", "4g", 0.0639, 0.3205, 0], ["Pu", "2b", 0, 0, 0.5], ["O", "4g", 0.2243, 0.0453, 0], ["O", "4h", 0.1419, 0.8073, 0.5]], "relaxed_in": "r²SCAN", "starting_structure": "a calculated one from the Open Quantum Materials Database"}, "ground_state": {"method": "r²SCAN", "program": "dft", "energy_above_hull_meV_per_atom": 0, "band_gap_eV": 1.44, "band_gap_with_spin_orbit_eV": 1.37, "magnetic_order": "antiferromagnetic"}, "notes_on_the_results": {"notes": ["HSE06 with spin–orbit coupling isn't set up here for magnets. The change that the coupling makes in r²SCAN would leave a gap of 3.41 eV, but what it does to this partly filled shell there needn't hold in HSE06.", "The remaining notes are on the crystal's structure and ground state.", "The ground state's moments on plutonium are the spins alone, without the orbital moments that spin–orbit coupling brings. The real moments on plutonium, and their order, may be quite different, or they may vanish."]}, "run_times": {"this_property": ["HSE06 single point with band energies, 2 runs (28 atoms, 18 k-points, bands at 5 k-points, spin-polarised): 9.5 to 14 min each on 16 vCPUs (Intel Xeon).", "PBEsol+U single point, 2 runs (28 atoms, 8 k-points, spin-polarised): 29 to 40 s each on 4 vCPUs (Intel Xeon).", "PBEsol+U search for the lowest filling of the orbitals (28 atoms, 8 k-points, spin-polarised, light settings): 4.1 min on 4 vCPUs (Intel Xeon).", "Together these used 6.5 vCPU-hours."]}}